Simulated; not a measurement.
{"step": "CoCp(CO)2* → Co(cyclo[CCHCHCHCH])(CO)2* + H*", "covered_by": "CH3*, 8 in the cell, or 5.1 a nm²", "abbreviations": {"Cp": "cyclopentadienyl, C5H5"}, "face": "CoSi(100)", "about": "Part of a network of reactions for the thermal atomic layer deposition of CoSi on itself. The slab was cut from the crystal at rev-vdW-DF2's lattice (a = 4.419 Å), and is 7.5 Å thick, with its lowest 50% of atoms held and Co and Si outermost. In rev-vdW-DF2 it had the lowest surface energy, by only 1 to 3%, of 29 endings of 6 low-index faces that aren't polar, each in its smallest cell, at chemical potentials midway between those of the film's equilibria with its two neighbouring solids. In rev-vdW-DF2's tests of this slab with Cl, CO and an adatom, a finer k-mesh than the energies' moved an energy of adsorption by up to 0.008 eV (0.5%), a wider cell (where the site was the same) by 0.005 eV (0.3%), and more held layers by 0.01 eV (0.7%), where the percentages are of those energies' mean size. The clean slab has no moment in rev-vdW-DF2, but r²SCAN+rVV10 has a magnetic state that is 20 meV an atom lower, which isn't used.", "method": "Plane-wave PAW DFT in our DFT code. rev-vdW-DF2 made the structures and vibrations, from starts that learned potentials proposed, and r²SCAN+rVV10, optB88-vdW and RPBE are single points on those structures. optB88-vdW is close kin to rev-vdW-DF2, so their agreement shows little. RPBE has no dispersion, so it binds large fragments too weakly, to the slab and to each other. A star marks what is adsorbed. Energies are electronic, with no zero-point energy unless they say so. PET-MAD ran with D3 dispersion. The slab is Co64Si64, with its lowest 64 atoms held, in a cell of 1.56 nm² by 25 Å, with a dipole correction. Its k-mesh is 2×2 shifted for structures and 2×2 shifted for energies, which are extrapolated from a Gaussian smearing of 0.2 eV. Each energy had a search for lower electronic states. rev-vdW-DF2's also tested for a magnet, and the other methods have spin only where it found one. In a bond or a structure the slab's atoms are marked (s) and the layer's (l), and z is from the slab's highest atom under the layer alone. Atoms count as bonded within 1.22 times the sum of their covalent radii plus 0.1 Å, and hollows of different stacking aren't told apart. Wavenumbers are with the slab held still, so by the reduced mass the stretch of a bond to one of its atoms is too low, by up to about half where that atom is much the lighter. The layer is held still too, so the stretch of a heavy atom's bond to one of its light atoms can be several times too low. The layer's copies are spectators, and whatever the equation names is added to them. Every structure has that same count, which stay whole on the slab but are arranged anew, and its energy is taken against the layer alone, as its own search arranged it, which needn't be the lowest way. What is added can squeeze the spectators into the rest of a small cell, which can cost more than on a wide face at this coverage. Only a metal atom that is added, bare or in a complex, may bond to spectators, and not if one of its ligands is their like. Any other bond to one counts as another species, and so as another step. Whether such a layer would form, or last at a process's temperature, isn't tested here. Each reactant and product is at its lowest found, in a cell of its own with the whole layer. But CoCp(CO)2* was sought by landing the free molecule, so a lower form may lie behind a barrier. A path may pass through such a form, and the values still count from the given one.", "the_layer_alone_in_rev-vdW-DF2": {"copies_by_their_bonds": {"C to 1 Co and 1 Si; H to 1 Co": 8}}, "search": "The learned potential PET-MAD began 18 scans and 40 guesses with the bonds half made, tried tops in 64 further arrangements of the spectators, and refined the lowest. DFT tried 3 of its lowest paths, and a lower one may exist. Moves between sites, of the spectators too, are taken to be faster than the step.", "known_errors": ["Against 15 barriers of small molecules on Ru, Rh, Ir and NiAl, derived from measurements (three are those of functionals that match molecular beams, one of them RPBE), the mean absolute error was 0.41 eV (46% of the mean size) in rev-vdW-DF2, 0.50 (55%) in r²SCAN+rVV10, 0.35 (39%) in optB88-vdW and 0.16 (18%) in RPBE. On average rev-vdW-DF2 put the 7 from the gas 0.56 eV (77%) too low, the 5 splittings on the surface 0.29 eV (31%) too low and the 3 recombinations 0.28 eV (22%) too high. In rev-vdW-DF2, 29 differences between them of over 0.2 eV (0.87 on average) were 58% off, and 86% had the right sign. So rev-vdW-DF2 missed our pass mark (0.2 eV and 25%, with differences under 50% off and 85% right in sign). RPBE met it. Trends between faces are barely tested. No measured case had a halogen, a precursor or a large ligand, or was on Mo or a silicide.", "In all 26 whole reactions that were checked against tabulated enthalpies (of metal halides, carbonyls and RuO₄), all four methods put the way from the gaseous precursor to the film too far uphill, by a mean 1.6 to 1.9 eV a molecule (47% to 57% of the mean size). Their spread doesn't show this error, and how it's shared among the steps is unknown.", "That check is of clean faces. Among spectators only two values were checked, water's binding among O on Ru and CO's barrier to burning among O on Rh (with 0.44 of a layer, against the measured 0.5), and the mean absolute error was 0.18 eV (20% of the mean size) in rev-vdW-DF2, 0.33 (37%) in r²SCAN+rVV10, 0.18 (21%) in optB88-vdW and 0.27 (30%) in RPBE. These are too few for a pass.", "A lower arrangement may exist. A fragment that is no step's reactant has seldom had such a start.", "Of 161 random states and tops on covered faces, a search twice as long from another seed found one lower by over 0.1 eV for 29 (18%), by 1.12 eV at most, and only a higher one for 25. It found one for 1 of the 2 that had none.", "In 14 random cases with no spin in the narrower cells, VASP's r²SCAN+rVV10 gave the saddles' heights over their two ends within 0.008 eV of this program's on average (1.0% of their mean size), and 0.04 eV at worst."], "outcome": "The top is a saddle that was converged on DFT's forces, with a negative curvature along its mode. DFT relaxations from its two sides gave the structures before and after it. Those could stop at 0.05 eV/Å, so either may be a shelf and no true minimum.", "top_above_the_reactants_eV": {"covered": {"rev-vdW-DF2": 0.2, "r²SCAN+rVV10": 0.18, "optB88-vdW": 0.32, "RPBE": 0.42, "range": "0.24 eV, 86% of their mean size (0.14 eV without RPBE)"}, "clean": {"rev-vdW-DF2": 0.12, "r²SCAN+rVV10": 0.07, "optB88-vdW": 0.24, "RPBE": 0.34}}, "top_above_the_free_molecule_eV": {"covered": {"rev-vdW-DF2": -1.56, "r²SCAN+rVV10": -1.69, "optB88-vdW": -1.67, "RPBE": 0.66, "range": "2.35 eV, 168% of their mean size (0.13 eV without RPBE)", "signs": "differ, but only by RPBE's"}, "clean": {"rev-vdW-DF2": -2.1, "r²SCAN+rVV10": -2.43, "optB88-vdW": -2.03, "RPBE": -0.45}}, "rise_of_the_top_from_the_clean_face_eV": {"rev-vdW-DF2": 0.55, "r²SCAN+rVV10": 0.74, "optB88-vdW": 0.35, "RPBE": 1.12, "range": "0.77 eV, 112% of their mean size (0.39 eV without RPBE)", "signs": "agree"}, "entrance": "PET-MAD pressed the molecule through the layer onto the slab and lifted it off in several ways, and DFT relaxed only the highest point of the lowest one or two, with the height of its centre held and springs that keep its bonds from stretching far, which can raise it. A point whose layer then moved by over 0.8 Å is passed over, so the easiest way in may be lower. It lay 3.9 Å from the slab, and at -0.02 eV against the free molecule in rev-vdW-DF2. So no clear barrier over the gas was seen, but the potential may hide one further in. The layer moved by up to 0.6 Å in that relaxation, so a point further in may lie higher.", "rates": {"about": "By transition-state theory, at kT/h over the highest in free energy of the top and the two sides, with no tunnelling, diffusion or count of equivalent paths. Where two fragments meet, a constant is per site, and is to be multiplied by both coverages. The adsorbate's atoms vibrate harmonically on a rigid slab, with imaginary modes and those under 50 cm⁻¹ raised to that, which understates the entropy of what is loosely bound. They leave out the layer's own vibrations and the entropy of its arrangements. The products apart have no energy here, so no rise to them is counted.", "°C": [200, 300, 400], "forward": {"rev-vdW-DF2_zero_point_change_to_the_top_eV": -0.15, "rev-vdW-DF2_prefactor_over_the_top_at_300_°C_per_s": "2.5e+12", "log10_rate_constant_per_s": {"rev-vdW-DF2": [11.9, 12.0, 12.1], "r²SCAN+rVV10": [12.0, 12.1, 12.2], "optB88-vdW": [10.6, 10.9, 11.2], "RPBE": [9.4, 10.0, 10.4], "range": [2.6, 2.1, 1.8], "range_without_RPBE": [1.4, 1.2, 1.0]}}, "from_the_gas": {"about": "Of an ideal gas that is trapped at every collision, and then either leaves or takes this step, on 15 sites a nm². It assumes a free way to where the path begins, which may be a ready hole in the layer, so the real chance may be orders of magnitude lower.", "collisions_per_site_and_s_at_10_Pa": [6000.0, 5500.0, 5000.0], "log10_chance_per_collision_if_the_way_in_is_free": {"rev-vdW-DF2": [0.0, 0.0, 0.0], "r²SCAN+rVV10": [0.0, 0.0, 0.0], "optB88-vdW": [0.0, 0.0, 0.0], "RPBE": [-12.8, -11.6, -10.8], "range": [12.8, 11.6, 10.8], "range_without_RPBE": [0.0, 0.0, 0.0]}}}, "in_rev-vdW-DF2": {"apart": {"CoCp(CO)2*": "Co to 1 Co and 1 Si; C to 1 Co"}, "along_the_path": {"before": {"eV_against_the_top_on_the_structures_mesh": -0.03, "parting_C6–H7_Å": 1.24, "bonded": "Co to 1 Co and 1 Si; C to 1 Co (×2); H to 1 Co"}, "top": {"eV_against_the_top_on_the_structures_mesh": 0.0, "parting_C6–H7_Å": 1.49, "bonded": "Co to 1 Co and 1 Si; C to 1 Co and 1 Si; H to 1 Co; C to 1 Co"}, "after": {"eV_against_the_top_on_the_structures_mesh": -0.39, "parting_C6–H7_Å": 2.73, "bonded": "Co to 1 Co and 1 Si; C to 1 Co and 1 Si; H to 2 Co; C to 1 Co"}}, "at_the_top": {"bonds_to_the_slab_Å": {"Co1–Si(s)": [2.38], "Co1–Co(s)": [2.58], "C6–Co(s)": [1.97], "C6–Si(s)": [2.34], "H7–Co(s)": [1.5], "C12–Co(s)": [1.8]}, "own_bonds_Å": {"Co1–C2": 2.1, "Co1–C4": 2.13, "C2–C4": 1.42, "Co1–C6": 2.22, "C4–C6": 1.46, "Co1–C8": 2.11, "C6–C8": 1.45, "Co1–C10": 2.05, "C2–C10": 1.43, "C8–C10": 1.43, "Co1–C12": 2.01, "C12–O13": 1.19, "Co1–C14": 1.73, "C14–O15": 1.16}, "bader_charge_e": -0.59, "bader_charges_e": {"Co1": 0.5, "C2": -0.09, "C4": -0.11, "C6": -0.28, "C8": -0.11, "C10": -0.1, "C12": 0.71, "O13": -1.14, "C14": 0.9, "O15": -1.13}, "work_function_eV": {"the_layer_alone": 3.96, "with_it": 4.1}, "wavenumbers_cm-1": "533i 63 88 96 110 134 152 176 226 237 244 326 362 380 396 443 483 509 514 536 553 578 604 791 817 821 831 865 899 992 1018 1046 1098 1163 1267 1326 1380 1389 1763 1948 1960 3109 3130 3144 3157", "to_the_nearest_spectators_Å": ["O13–H(l) 2.33", "O13–H(l) 2.36", "H5–H(l) 2.48"], "structure_Å": "Co1 0.00 0.00 2.10; C2 1.40 0.05 3.67; H3 1.43 0.83 4.42; C4 2.10 0.03 2.44; H5 2.79 0.80 2.09; C6 1.83 -1.20 1.71; H7 3.06 -1.95 1.35; C8 0.84 -1.89 2.51; H9 0.35 -2.82 2.24; C10 0.59 -1.13 3.70; H11 -0.09 -1.41 4.50; C12 -0.19 1.96 1.72; O13 -0.08 2.84 2.52; C14 -1.68 0.00 2.51; O15 -2.78 0.03 2.88; Si(s) 0.42 -0.74 -0.11; Co(s) -0.45 1.44 0.02; Co(s) 2.57 -1.68 -0.05; H(l) -2.34 3.39 2.31; H(l) 2.25 2.84 2.18; H(l) 5.15 1.48 2.42"}}, "notes": ["In RPBE the reactant lies above the free molecule at this structure, so barriers and rates from that state mean little there."], "run_times": ["a search for a fragment's layers with the learned potential PET-MAD (224 atoms): 8,632 s on 16 vCPUs (AMD EPYC).", "anneals by molecular dynamics, and relaxations with a learned potential, and not DFT (160 atoms): 104 s on one shared H100.", "relaxations with a learned potential, and not DFT (160 atoms): 1 s on one shared H100.", "rev-vdW-DF2 relaxation of a slab in our DFT code, 4 runs (160 atoms): 235 to 593 s each on 16 vCPUs (Intel Xeon).", "rev-vdW-DF2 single point on a slab in our DFT code, with a search for lower electronic states, 3 runs (160 to 175 atoms): 53 to 5,183 s each on 16 vCPUs (AMD EPYC, Intel Xeon).", "a search for a fragment's poses with the learned potential PET-MAD (143 atoms): 3,022 s on 16 vCPUs (AMD EPYC).", "a search for a step's saddles with the learned potential PET-MAD, 2 runs (143 to 175 atoms): 1,720 to 2,545 s each on 16 vCPUs (AMD EPYC).", "a search for a fragment's poses among spectators with the learned potential PET-MAD (175 atoms): 1,807 s on 16 vCPUs (AMD EPYC).", "rev-vdW-DF2 search for a saddle and its ends in our DFT code, with the learned potential PET-MAD choosing the steps (175 atoms): 2,653 s on 16 vCPUs (AMD EPYC).", "r²SCAN+rVV10 single point on a slab in our DFT code, with a search for lower electronic states, 2 runs (160 to 175 atoms): 225 to 304 s each on 16 vCPUs (AMD EPYC).", "optB88-vdW single point on a slab in our DFT code, with a search for lower electronic states, 2 runs (160 to 175 atoms): 59 to 102 s each on 16 vCPUs (AMD EPYC, Intel Xeon).", "RPBE single point on a slab in our DFT code, with a search for lower electronic states, 2 runs (160 to 175 atoms): 97 to 138 s each on 16 vCPUs (Intel Xeon).", "rev-vdW-DF2 force constants of an adsorbate by finite differences in our DFT code, 3 runs (175 atoms): 813 to 3,172 s each on 16 vCPUs (AMD EPYC, Intel Xeon)."]}